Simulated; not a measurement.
{"reaction": "Hf(iBu)(NMe2)3 → Hf(NMe2)3 + iBu", "what": "Loss of iBu from tris(dimethylamido)(isobutyl)hafnium as a radical, in the gas", "ligands": {"iBu": "isobutyl", "NMe2": "dimethylamido"}, "about": "Each species is calculated as one uncharged molecule in vacuum, in its lowest form found, whatever its form in a real solid, liquid or vapour. Molecules are chosen to fill series, and some have never been made.", "series": ["Loss of iBu from M(iBu)(NMe2)3 as a radical, in the gas", "Loss of X from Hf(NMe2)3X as a radical, in the gas", "Loss of iBu from Hf(iBu)Z3 as a radical, in the gas"], "method": {"program": "The DFT code, in Gaussian basis sets, with all electrons and scalar relativity (X2C).", "structures": "Shapes, conformers and spins were searched with the learned potential OrbMol-v2. The lowest few of each spin were then relaxed in PBE0-D3(BJ), which also gave the harmonic vibrations. That used x2c-TZVPPall on C and H, and the energies' basis on other atoms.", "energies": "Single points on those structures, each with a search for lower electronic states, in x2c-TZVPPall (quadruple zeta from K on) with added diffuse functions, and with no counterpoise correction. Open shells are unrestricted, and so is a singlet where that lowers it. Each species has the spin that is lowest in ωB97M-V, which is the main method. ωB97M(2) is a double hybrid. Its second-order term can fail badly for a partly filled d shell, above all in the first row.", "thermal_terms": "An ideal gas at 1 bar, of rigid rotors with PBE0-D3(BJ)'s unscaled harmonic vibrations. The entropy of modes under about 100 cm⁻¹ is damped by Grimme's formula. Only one conformer counts, so entropies and free energies of floppy molecules are rough. All the methods share these terms, and the spin–orbit shift.", "charges_and_bond_orders": "Intrinsic charges and spin populations come from the DFT code's own form of intrinsic atomic orbitals, and bond orders are Wiberg–Mayer indices in similar orbitals.", "spin_orbit_coupling": "Its shift is that of self-consistent two-component PBE0, in a triple-zeta basis with spin–orbit core potentials on heavy atoms. A light degenerate radical has its first-order lowering instead, and a free F, Cl or Br atom has its hydride's shift plus that lowering (an atom's from the DFT code's built-in PBE atom)."}, "check_against_measurements": "This reaction counts as unchecked, as the check had too few cases like it. On 30 measured transition metals' bond enthalpies (nearly all to F, Cl or methyl, and none of them to Zr or Hf), ωB97M-V is off by a mean of 18 kJ/mol (4.8%), and passes the marks that were set beforehand.", "check_of_the_search": "Of 139 random reactions that were searched again, with 2.5 times the effort and other random starts, 0 of 263 species and 2 of 32 saddles came out over 4 kJ/mol lower. The largest fall in a barrier was 41 kJ/mol (13%). The reaction enthalpies moved by a mean of 0.1 kJ/mol (0.04%). That leaves out 1 whose repeat hadn't ended.", "products_less_reactants": {"enthalpy_at_298_K_kJ_per_mol": {"ωB97M-V": 326.2, "PBE0-D3(BJ)": 305.3, "r²SCAN-D4": 290.5, "ωB97M(2)": 325.5}, "agreement": "The 4 values agree on its sign. They span 36 kJ/mol, or 11% of ωB97M-V's.", "no_value": {"CCSD(T)": "A run failed, or lacked memory."}, "its_parts_kJ_per_mol": {"ωB97M-V electronic energy": 333.8, "spin–orbit shift": 0.4, "PBE0-D3(BJ) zero-point energy": -9.4, "heating to 298 K": 1.4}, "PBE0-D3(BJ)_entropy_at_298_K_J_per_mol_K": 197, "ωB97M-V_Gibbs_energy_at_1_bar_kJ_per_mol": {"298 K": 268, "500 K": 225, "700 K": 183}, "D3(BJ)_dispersion's_part_of_PBE0's_value_kJ_per_mol": 24.4}, "the_broken_bond_in_PBE0-D3(BJ)": {"ligand": "iBu", "distances_Å": {"Hf–C": 2.247}, "bond_order": 0.77, "relaxed_force_constant_N_per_m": 171, "ligand's_intrinsic_charge_e": -0.44, "ligand's_Bader_charge_e": -0.6, "electronic_energy_to_part_the_unrelaxed_fragments_kJ_per_mol": 362, "their_relaxation_afterwards_kJ_per_mol": {"the rest": -6, "the ligand": -43}}, "ceilings_on_the_rate": {"method": "A rough ceiling, as no path was searched: the equilibrium constant, times the rate at which the two products would rejoin if every collision of hard spheres 5 Å across did so, and at most kT/h. A barrier to rejoining, a change of spin or the need to line up makes the real rate lower, perhaps by powers of ten. It's the forward rate alone, in the high-pressure limit, so a small molecule at a reactor's pressure can be far slower, and a surface far faster. The rates aren't checked against measurements, and an error of 10 kJ/mol changes one 8-fold at 300 °C. The methods share their entropies, whose error can be tenfold too, and isn't in the spread.", "200 °C": {"log10_of_the_rate_per_s": {"ωB97M-V": -15.8, "PBE0-D3(BJ)": -13.5, "r²SCAN-D4": -11.8, "ωB97M(2)": -15.7}, "spread_across_methods_in_powers_of_ten": 3.9, "in_ωB97M-V": {"set_by": "the products' parting", "ΔH_kJ_per_mol": 325, "log10_of_the_prefactor_of_exp(−ΔH/RT)_per_s": 20.1}}, "300 °C": {"log10_of_the_rate_per_s": {"ωB97M-V": -9.4, "PBE0-D3(BJ)": -7.5, "r²SCAN-D4": -6.2, "ωB97M(2)": -9.4}, "spread_across_methods_in_powers_of_ten": 3.3, "in_ωB97M-V": {"set_by": "the products' parting", "ΔH_kJ_per_mol": 324, "log10_of_the_prefactor_of_exp(−ΔH/RT)_per_s": 20.1}}, "400 °C": {"log10_of_the_rate_per_s": {"ωB97M-V": -5.0, "PBE0-D3(BJ)": -3.4, "r²SCAN-D4": -2.2, "ωB97M(2)": -4.9}, "spread_across_methods_in_powers_of_ten": 2.8, "in_ωB97M-V": {"set_by": "the products' parting", "ΔH_kJ_per_mol": 323, "log10_of_the_prefactor_of_exp(−ΔH/RT)_per_s": 20.0}}}, "species": [{"species": "Hf(iBu)(NMe2)3", "name": "tris(dimethylamido)(isobutyl)hafnium", "formula": "C10H27HfN3", "spin": "singlet", "starts_relaxed": {"by the learned potential": 40, "by DFT, until clearly higher": 2}, "in_PBE0-D3(BJ)": {"bonds_to_the_centre": [{"ligand": "iBu", "count": 1, "distances_Å": {"Hf–C": 2.247}, "bond_order": 0.77, "relaxed_force_constant_N_per_m": 171, "ligand's_intrinsic_charge_e": -0.44}, {"ligand": "NMe2", "count": 3, "distances_Å": {"Hf–N": 2.024}, "bond_order": 1.0, "relaxed_force_constant_N_per_m": 310, "ligand's_intrinsic_charge_e": -0.31}], "angles_degrees": {"C–Hf–N": [105, 107, 108], "N–Hf–N": [112]}, "centre's_charge_e": {"intrinsic": 1.35, "Bader": 2.38}, "dipole_moment_D": 1.5, "highest_filled_level_eV": -6.02, "orbital_gap_eV": 5.71, "zero_point_energy_kJ_per_mol": 955.1, "entropy_at_298_K_J_per_mol_K": 650, "strongest_harmonic_infrared_bands_[cm⁻¹,km/mol]": [[984, 333], [1295, 163], [2968, 602], [3007, 314], [3050, 135]], "atoms_Å": "Hf 0.000 0.000 0.000; C -1.844 -1.861 3.842; C -1.758 -1.438 2.379; C -3.057 -0.764 1.956; C -0.551 -0.536 2.111; H -1.963 -0.983 4.483; H -2.692 -2.528 4.023; H -0.934 -2.378 4.155; H -1.647 -2.354 1.784; H -3.210 0.154 2.531; H -3.046 -0.484 0.900; H -3.920 -1.411 2.129; H -0.680 0.401 2.679; H 0.348 -1.000 2.547; C -1.038 -2.498 -1.177; N 0.178 -1.733 -1.029; C 1.314 -2.381 -1.628; H -1.299 -2.653 -2.234; H -1.887 -1.985 -0.708; H -0.963 -3.487 -0.705; H 2.214 -1.776 -1.502; H 1.170 -2.537 -2.707; H 1.505 -3.367 -1.181; C 2.848 0.229 0.722; N 1.759 0.986 0.152; C 2.130 2.340 -0.162; H 2.534 -0.795 0.959; H 3.214 0.674 1.658; H 3.702 0.153 0.033; H 2.468 2.888 0.729; H 1.284 2.882 -0.588; H 2.949 2.377 -0.895; C -2.392 1.002 -1.826; N -1.468 1.179 -0.740; C -1.723 2.382 0.016; H -2.169 0.086 -2.377; H -2.345 1.837 -2.540; H -3.432 0.938 -1.472; H -2.731 2.387 0.454; H -1.015 2.482 0.848; H -1.624 3.285 -0.603"}}, {"species": "Hf(NMe2)3", "name": "tris(dimethylamido)hafnium", "formula": "C6H18HfN3", "spin": "doublet", "⟨S²⟩_in_ωB97M-V": 0.752, "starts_relaxed": {"by the learned potential": 32, "by DFT, until clearly higher": 1}, "in_PBE0-D3(BJ)": {"bonds_to_the_centre": [{"ligand": "NMe2", "count": 3, "distances_Å": {"Hf–N": 2.024}, "bond_order": 1.01, "relaxed_force_constant_N_per_m": 302, "ligand's_intrinsic_charge_e": -0.33}], "angles_degrees": {"N–Hf–N": [120]}, "centre's_charge_e": {"intrinsic": 0.98, "Bader": 1.86}, "centre's_intrinsic_spin_population": 1.04, "dipole_moment_D": 0.32, "highest_filled_level_eV": -4.0, "orbital_gap_eV": 3.04, "zero_point_energy_kJ_per_mol": 639.5, "entropy_at_298_K_J_per_mol_K": 534, "strongest_harmonic_infrared_bands_[cm⁻¹,km/mol]": [[984, 354], [1293, 151], [2971, 678], [3010, 225], [3069, 131]], "atoms_Å": "Hf 0.000 0.000 0.000; C 2.575 1.302 -0.858; N 1.780 0.101 -0.957; C 2.414 -0.897 -1.779; H 2.723 1.781 -1.837; H 3.569 1.097 -0.437; H 2.100 2.036 -0.198; H 3.382 -1.215 -1.366; H 2.600 -0.523 -2.796; H 1.783 -1.784 -1.875; C -2.120 1.656 1.350; N -0.992 1.705 0.450; C -0.739 3.041 -0.024; H -1.969 2.306 2.224; H -3.052 1.972 0.860; H -2.275 0.643 1.735; H 0.094 3.054 -0.732; H -1.612 3.456 -0.546; H -0.493 3.728 0.798; C -0.179 -3.003 0.102; N -0.945 -1.782 0.170; C -2.350 -2.036 0.350; H 0.892 -2.793 0.006; H -0.301 -3.609 1.011; H -0.474 -3.627 -0.754; H -2.553 -2.567 1.292; H -2.920 -1.104 0.363; H -2.756 -2.652 -0.465"}}, {"species": "iBu", "name": "isobutyl radical", "formula": "C4H9", "smiles": "[CH2]C(C)C", "spin": "doublet", "⟨S²⟩_in_ωB97M-V": 0.753}], "run_times": ["search over shapes, conformers and spins, with the learned potential OrbMol-v2, 3 runs (13 to 41 atoms): 25 to 783 s each on 4 vCPUs (AMD EPYC).", "PBE0-D3(BJ) relaxations and vibrations, in the DFT code, 2 runs (28 to 41 atoms): 367 to 1,090 s each on 16 vCPUs (AMD EPYC).", "single points in four functionals, with PBE0's charges and bond orders, in the DFT code, 2 runs (28 to 41 atoms): 234 to 453 s each on 16 vCPUs (AMD EPYC).", "PBE0-D3(BJ) relaxations and vibrations, in the DFT code (13 atoms): 43 s on 4 vCPUs (AMD EPYC).", "single points in four functionals, with PBE0's charges and bond orders, in the DFT code (13 atoms): 35 s on 4 vCPUs (AMD EPYC).", "PBE0 single points without and with spin–orbit coupling, in the DFT code (41 atoms): 53 s on 16 vCPUs (AMD EPYC).", "CCSD(T), not tried on CPUs once it had given no value on a GPU: 2 s on 4 vCPUs (AMD EPYC).", "PBE0 single points without and with spin–orbit coupling, in the DFT code (28 atoms): 122 s on 8 vCPUs (AMD EPYC).", "CCSD(T) in a triple-zeta basis, and MP2 in a quadruple-zeta one, in the DFT code (28 atoms): 174 s on one H100.", "PBE0 single points without and with spin–orbit coupling, in the DFT code (13 atoms): 27 s on 4 vCPUs (AMD EPYC).", "CCSD(T) in a triple-zeta basis, and MP2 in a quadruple-zeta one, in the DFT code (13 atoms): 80 s on 8 vCPUs (AMD EPYC).", "PBE0-D3(BJ) single points of the two unrelaxed fragments, in the DFT code (28 atoms): 35 s on 16 vCPUs (AMD EPYC)."]}